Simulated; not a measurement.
{"step": "cyclo[C(CCH)CCCHCH]* → CHCC(C)CHCHC*", "face": "Ir(211)", "about": "Part of a network of reactions for the thermal atomic layer deposition of Ir on itself. The slab was cut from the crystal at rev-vdW-DF2's lattice (a = 3.859 Å), and is 8.5 Å thick, with its lowest 50% of atoms held. It has (111) terraces three atoms wide, between (100) steps. In rev-vdW-DF2's tests of this slab with Cl, CO and an adatom, a finer k-mesh than the energies' moved an energy of adsorption by up to 0.008 eV (0.4%), a wider cell (where the site was the same) by 0.009 eV (0.5%), and more held layers by 0.02 eV (1.2%), where the percentages are of those energies' mean size.", "method": "Plane-wave PAW DFT in our DFT code. rev-vdW-DF2 made the structures and vibrations, from starts that learned potentials proposed, and r²SCAN+rVV10, optB88-vdW and RPBE are single points on those structures. optB88-vdW is close kin to rev-vdW-DF2, so their agreement shows little, and RPBE has no dispersion, so it binds large fragments too weakly. A star marks what is adsorbed. Each fragment is alone in its cell on a clean face, where a film that grows is crowded and rough. Energies are electronic, with no zero-point energy unless they say so. The slab is Ir72, with its lowest 36 atoms held, in a cell of 1.09 nm² by 25 Å, with a dipole correction. Its k-mesh is 2×2 shifted for structures and 3×3 shifted for energies, which are extrapolated from a Gaussian smearing of 0.2 eV. Each energy had a search for lower electronic states. rev-vdW-DF2's also tested for a magnet, and the other methods have spin only where it found one. Wavenumbers are with the slab held still, so by the reduced mass the stretch of a bond to one of its atoms is too low, by up to about half where that atom is much the lighter. Reactants and products are each at their lowest found, and apart, from runs that aren't among those timed here. Atoms count as bonded within 1.22 times the sum of their covalent radii plus 0.1 Å, and hollows of different stacking aren't told apart.", "search": "The learned potential PET-MAD began 18 scans and 40 guesses with the bonds half made, and refined the lowest, which it also tried at 24 other places. Another learned potential climbed from 32 copies of the lowest tops. DFT tried 3 of the lowest paths, and a lower one may exist. Moves between sites and conformers are taken to be faster than the step. One calculator jumped between all these structures, which is the likely cause of any warning on its trajectory's energy.", "known_errors": ["Against 15 barriers of small molecules on Ru, Rh, Ir and NiAl, derived from measurements (three are those of functionals that match molecular beams, one of them RPBE), the mean absolute error was 0.41 eV (46% of the mean size) in rev-vdW-DF2, 0.50 (55%) in r²SCAN+rVV10, 0.35 (39%) in optB88-vdW and 0.16 (18%) in RPBE. On average rev-vdW-DF2 put the 7 from the gas 0.56 eV (77%) too low, the 5 splittings on the surface 0.29 eV (31%) too low and the 3 recombinations 0.28 eV (22%) too high. In rev-vdW-DF2, 29 differences between them of over 0.2 eV (0.87 on average) were 58% off, and 86% had the right sign. So rev-vdW-DF2 missed our pass mark (0.2 eV and 25%, with differences under 50% off and 85% right in sign). RPBE met it. Trends between faces are barely tested. No measured case had a halogen, a precursor or a large ligand, or was on Mo or a silicide.", "A random 162 steps were searched again on PET-MAD alone, about three times as hard and from another seed. In rev-vdW-DF2 its top was over 0.1 eV lower (about 14% of a typical barrier) in 24, and that much higher in 11. Only 10 of the lower ones were converged saddles that lead to the products, and those were at most 0.5 eV lower.", "As a test of the program alone, VASP made r²SCAN+rVV10 single points on the same structures for 1099 steps of smaller fragments without spin. Its barriers differed from our DFT code's by a mean 0.004 eV (0.6% of their mean size), and by at most 0.03."], "outcome": "The top is a saddle that was converged on DFT's forces, with a negative curvature along its mode. DFT relaxations from its two sides gave the structures before and after it. Those could stop at 0.05 eV/Å, so either may be a shelf and no true minimum.", "top_above_the_reactants_eV": {"rev-vdW-DF2": 0.9, "r²SCAN+rVV10": 0.91, "optB88-vdW": 0.88, "RPBE": 0.91, "range": "0.03 eV, 3% of their mean size (0.03 eV without RPBE)"}, "reaction_energy_eV": {"rev-vdW-DF2": -0.39, "r²SCAN+rVV10": -0.42, "optB88-vdW": -0.42, "RPBE": -0.4, "range": "0.03 eV, 7% of their mean size (0.03 eV without RPBE)", "signs": "agree"}, "rates": {"about": "By transition-state theory, at kT/h over the highest in free energy of the top and the two sides, with no tunnelling, diffusion or count of equivalent paths. Where two fragments meet, a constant is per site, and is to be multiplied by both coverages. The adsorbate's atoms vibrate harmonically on a rigid slab, with imaginary modes and those under 50 cm⁻¹ raised to that, which understates the entropy of what is loosely bound.", "°C": [200, 300, 400], "forward": {"rev-vdW-DF2_zero_point_change_to_the_top_eV": -0.04, "rev-vdW-DF2_prefactor_over_the_top_at_300_°C_per_s": "6.0e+12", "log10_rate_constant_per_s": {"rev-vdW-DF2": [3.5, 5.2, 6.4], "r²SCAN+rVV10": [3.4, 5.1, 6.3], "optB88-vdW": [3.8, 5.4, 6.5], "RPBE": [3.4, 5.1, 6.3], "range": [0.4, 0.3, 0.2], "range_without_RPBE": [0.4, 0.3, 0.2]}}, "backward": {"rev-vdW-DF2_zero_point_change_to_the_top_eV": -0.02, "rev-vdW-DF2_prefactor_over_the_top_at_300_°C_per_s": "1.1e+13", "log10_rate_constant_per_s": {"rev-vdW-DF2": [-0.6, 1.9, 3.5], "r²SCAN+rVV10": [-1.0, 1.4, 3.2], "optB88-vdW": [-0.7, 1.7, 3.4], "RPBE": [-0.8, 1.6, 3.4], "range": [0.4, 0.5, 0.3], "range_without_RPBE": [0.4, 0.5, 0.3]}}}, "in_rev-vdW-DF2": {"apart": {"cyclo[C(CCH)CCCHCH]*": "C to 2 Ir (×4)", "CHCC(C)CHCHC*": "C to 3 Ir (×2); C to 1 Ir; C to 2 Ir"}, "along_the_path": {"before": {"eV_against_the_top_on_the_structures_mesh": -0.87, "parting_C5–C6_Å": 1.49, "bonded": "C to 2 Ir (×4)"}, "top": {"eV_against_the_top_on_the_structures_mesh": 0.0, "parting_C5–C6_Å": 1.9, "bonded": "C to 2 Ir (×4)"}, "after": {"eV_against_the_top_on_the_structures_mesh": -0.34, "parting_C5–C6_Å": 2.47, "bonded": "C to 2 Ir (×4)"}}, "at_the_top": {"bonds_to_the_slab_Å": {"C1–Ir(s)": [2.04, 2.26], "C3–Ir(s)": [2.1, 2.19], "C5–Ir(s)": [1.97, 2.04], "C6–Ir(s)": [1.94, 2.05]}, "own_bonds_Å": {"C1–C3": 1.4, "C3–C4": 1.44, "C4–C5": 1.41, "C5–C6": 1.9, "C6–C7": 1.43, "C4–C9": 1.43, "C7–C9": 1.38}, "bader_charge_e": -0.76, "bader_charges_e": {"C1": -0.21, "C3": -0.21, "C4": 0.05, "C5": -0.29, "C6": -0.32, "C7": 0.01, "C9": 0.01}, "work_function_eV": {"clean": 5.53, "with_it": 4.73}, "d_band_centre_of_the_bonded_atoms_when_clean_eV": -2.08, "largest_move_of_a_slab_atom_Å": 0.18, "wavenumbers_cm-1": "374i 119 169 242 278 322 343 356 394 456 552 588 626 679 707 746 770 875 924 1046 1073 1113 1163 1246 1352 1416 1443 3028 3097 3116", "structure_Å": "C1 0.00 0.00 1.38; H2 -0.40 0.46 2.29; C3 -0.21 -1.33 1.01; C4 -0.81 -2.53 1.54; C5 -1.52 -3.25 0.55; C6 -1.45 -4.95 1.38; C7 -1.05 -4.53 2.69; H8 -1.08 -5.23 3.53; C9 -0.64 -3.22 2.78; H10 -0.23 -2.76 3.68; Ir(s) -1.16 -0.14 -0.55; Ir(s) 1.35 0.71 0.04; Ir(s) 1.03 -1.88 -0.60; Ir(s) -1.47 -2.77 -1.35; Ir(s) -3.03 -4.56 0.13; Ir(s) -0.77 -6.25 0.11"}}, "run_times": ["a search for a fragment's poses with the learned potential PET-MAD (82 atoms): 629 s on 16 vCPUs (AMD EPYC).", "a search for a step's saddles with the learned potential PET-MAD (82 atoms): 410 s on 16 vCPUs (AMD EPYC).", "rev-vdW-DF2 search for a saddle and its ends in our DFT code, with the learned potential PET-MAD choosing the steps, 2 runs (82 atoms): 752 to 1,470 s each on 16 vCPUs (AMD EPYC, Intel Xeon).", "rev-vdW-DF2 relaxation of a slab in our DFT code (72 atoms): 37 s on 16 vCPUs (AMD EPYC).", "rev-vdW-DF2 single point on a slab in our DFT code, with a search for lower electronic states, 3 runs (72 to 82 atoms): 23 to 658 s each on 16 vCPUs (AMD EPYC, Intel Xeon).", "r²SCAN+rVV10 single point on a slab in our DFT code, with a search for lower electronic states, 2 runs (72 to 82 atoms): 120 to 161 s each on 16 vCPUs (AMD EPYC).", "optB88-vdW single point on a slab in our DFT code, with a search for lower electronic states, 2 runs (72 to 82 atoms): 48 to 90 s each on 16 vCPUs (AMD EPYC, Intel Xeon).", "RPBE single point on a slab in our DFT code, with a search for lower electronic states, 2 runs (72 to 82 atoms): 37 to 59 s each on 16 vCPUs (AMD EPYC).", "searches for saddles and their ends with a learned potential, and not DFT (82 atoms): 25 s on one shared H100.", "rev-vdW-DF2 force constants of an adsorbate by finite differences in our DFT code, 2 runs (82 atoms): 464 to 741 s each on 16 vCPUs (AMD EPYC, Intel Xeon)."]}